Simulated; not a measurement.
{"formula": "TaNb5Mo4", "space_group": "P4/mmm", "property": "optical response and colour of a metal", "method": {"name": "r²SCAN", "program": "dft", "known_error": "In our tests on 21 metals, its reflectance near 633 nm missed the measured one by 4 percentage points in the median, but by 19 to 28 in copper, TiN and AuAl₂, and in an earlier test by 38 in VN."}, "notes": ["The spectrum is that of independent particles, without local fields or spin–orbit coupling. The free electrons' damping isn't calculated, but taken as 0.1 eV. The transitions between bands are smeared by 0.1 eV, and their lifetimes, which would smooth peaks and dips, are left out.", "A reflectance is a flat surface's at normal incidence, and the colour is that of its mirror reflection in daylight. They and ε are means over polarisations. The film is free-standing and has that mean ε, and the sunlight is AM1.5G. The sphere is far smaller than the wavelength, and a value for a range is a mean over photon energy.", "The lowest plasmon is taken as the first energy at which ε₁ rises through zero with an ε₂ under 2, or under 5 if that zero is sharp. The strongest peak of energy loss can lie far higher. Over 8 eV ε₁ often grazes zero, so the plasmon can be many eV wide, and another zero could have counted. Its energy hasn't been tested against measurement."], "values": {"unscreened_plasma_energy_of_free_electrons_eV": 7.21, "least_unscreened_plasma_energy_over_polarisations_eV": 6.27, "polarisation_of_plasmon_and_onset": "across c", "lowest_plasmon_eV": 11.39, "interband_onset_eV": null, "reflectance_percent": {"450 nm": 57, "550 nm": 56, "633 nm": 59, "650 nm": 60}, "permittivity_at_633_nm": {"ε1": -4.1, "ε2": 23}, "interband_ε2": {"0.5 eV": 96, "0.75 eV": 45, "1 eV": 27, "1.25 eV": 25, "1.5 eV": 25, "2 eV": 22, "3 eV": 20, "5 eV": 21}, "plasmonic_quality_−ε1/ε2_at_633_nm": 0.18, "colour_CIELAB": {"L*": 80, "a*": 2, "b*": 0, "C*": 2}, "sunlight_absorbed_by_an_opaque_piece_percent": 32, "daylight_through_a_10_nm_film_percent": 19, "width_of_hyperbolic_range_eV": 0.0, "absorption_of_a_small_sphere_in_water_um2_per_um3": {"400 to 700 nm": 12, "700 to 1350 nm": 4.0}, "mean_interband_ε2_from_800_to_2500_nm": 37}, "structure": {"cell": {"a": 3.231, "c": 16.216}, "sites": [["Ta", "1a", 0, 0, 0], ["Nb", "1d", 0.5, 0.5, 0.5], ["Nb", "2h", 0.5, 0.5, 0.1061], ["Nb", "2h", 0.5, 0.5, 0.3028], ["Mo", "2g", 0, 0, 0.2022], ["Mo", "2g", 0, 0, 0.401]], "relaxed_in": "r²SCAN", "starting_structure": "a calculated one from the Alexandria database"}, "ground_state": {"method": "r²SCAN", "program": "dft", "energy_above_hull_meV_per_atom": 23, "magnetic_order": "none"}, "notes_on_the_results": {"notes": ["The free electrons' plasma energy is 7.21 eV (7.6 across c and 6.3 along c). The plasmon is given for light polarised across c, where the crystal conducts best. That polarisation's ε₁ first rises through zero at 2.28 eV, but with an ε₂ of 23 that is too damped to count as a plasmon. The lowest zero that is sharp, or has little loss, is the plasmon at 11.39 eV.", "Up to 8 eV, the mean ε₂ of the transitions between bands has a local peak of 22 at 4.1 eV. For light polarised across c, the ε₂ of the transitions between bands is already over 1 at 0.3 eV, the lowest energy that is looked at, so no onset is given. A clear window, in which it stays under 1 just above the plasmon, is looked for only where the plasmon lies under 5 eV.", "The absorption of a small sphere of it in water has no strong, clear peak between 0.5 and 5 eV, but rises to 25 μm² per μm³ by 5 eV. The sphere's plasmon needs ε₁ near −3.5 and a small ε₂.", "From 2.41 eV to 2.66 eV, ε₁ is negative for one polarisation and positive for another, and that is the widest of several such stretches. But to count as hyperbolic it has to be larger in size than ε₂ in both, and no such range is 0.05 eV wide. Within that stretch it comes nearest at 2.58 eV, where ε is −1.1 + 24i across c and 1.1 + 23i along c."]}, "run_times": {"this_property": ["r²SCAN single point with independent-particle optics (10 atoms, 392 k-points, 171 bands, k·p interpolation between the k-points): 5.1 min on 4 vCPUs (Intel Xeon)."]}}